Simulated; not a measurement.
{"film": "amorphous SiO₂ with one OH group to six Si", "guest": "Y", "charge": "+1", "method": "Plane-wave PAW DFT in our DFT code, at Γ, in fixed periodic cells with one added atom of the guest. Many starts were proposed by a learned potential, and r²SCAN found every structure here, with a cutoff of 330 eV, coarse grids and a held total spin. Energies are single points at those structures, with a free spin and the program's search for lower electronic states, in r²SCAN, r²SCAN+rVV10 and PBEsol at 570 eV, and in HSE06 and DD-PBE0 at 510 eV. (The cutoffs are smooth, and the program's warnings quote their upper ends, 10% higher.) Another method may prefer another site, spin or path than r²SCAN's. DD-PBE0 is PBE0 with 1/ε∞ of exact exchange, here 0.47. A full shell with a wide gap was tested for a magnetic state only in r²SCAN. There is no spin–orbit coupling, and no thermal or zero-point term. A cell's highest filled and lowest empty Kohn–Sham levels are given where they lie at the guest, shifted for its images, which can put them outside the gap.", "cells": "The film is modelled by 5 periodic cells, with no surface, which were chosen from 12 for a low energy and a wide gap. Each was built from chosen groups, with no dangling bond, by Wooten, Winer and Weaire's bond switching on our own rough springs, at a chosen 2.15 g/cm³, so its chemistry is assumed, and a deposited film has more defects. The learned potential PET-MAD-S 1.6 then relaxed each, with or without a brief anneal, and kept whichever of 60 or more local disturbances lowered it, and r²SCAN+rVV10 relaxed it to zero stress. This record uses 3 of them.", "check_against_measurements": "This film and charge haven't been checked. In the method's main check, which it missed, singly charged ions' barriers in SiO₂ and As₂Se₃ were about a quarter too low. Six looser comparisons were from 56% too low to 31% too high, and four disputed or doubtful measurements were missed by factors of 2 to 9.", "known_errors": "Cells' barriers scatter by a median 21% of their mean. A missed chain leaves a barrier too high, and a missed site too low. Searched twice as hard from another seed, 11 barriers under 2.8 eV moved by a mean of 7% (37% at worst). Higher ones are usually too high: 11 moved by a mean of 12% (39% at worst), mostly downwards. The RPA, at r²SCAN's structures, differed from 113 full shells' barriers by a mean of 4%, and VASP's r²SCAN from 14 barriers by 1%. In cells four times as large, 9 barriers at charge +1 moved by a mean of 1.4%, and 3 other saddles weren't found again. Real films have rarer and deeper traps, and other defects, than a few small cells do.", "film_alone": {"atoms_in_a_cell": {"Si": 36, "O": 75, "H": 6}, "density_g_per_cm3": 2.2, "r²SCAN_permittivity_at_Γ_as_a_median_of_three_cells": {"static": 3.94, "optical": 2.13}, "gap_at_Γ_eV": {"r²SCAN": 6.36, "r²SCAN+rVV10": 6.23, "PBEsol": 5.64, "HSE06": 7.5, "DD-PBE0": 10.59}}, "definitions": "A cell's barrier is the highest top on the lowest chain of hops found that takes the guest from its lowest site to a site at least 10 Å away, and counts from the lowest site. The search, in r²SCAN, pulled the guest from the low sites in many directions, ran elastic bands between some of them, converged the saddles that mattered, and relaxed to both sides of each. The other methods were run only at the first site and r²SCAN's one or two highest tops, so they can miss their own highest. It's that atom's own barrier, with no field and no other defect. The charge is the whole cell's, and the barrier has no correction for its images. The film's strain energy is that of its atoms as they stand, with the guest taken away, over the untouched film. Its lasting change compares the last site with the first, each emptied and relaxed. Two of the film's atoms count as bonded up to 0.33 Å over their covalent radii's sum, unless both are Si, Ge, B or P and they share two or more N, O or C neighbours. A bond is listed as broken or made only if their distance also changes by over 0.5 Å, and a metal's contacts with metals, Si or Ge aren't listed.", "this_charge's_mean_energy_over_the_stablest_at_mid-gap_eV": {"r²SCAN": 0.0, "HSE06": 0.0}, "mean_barrier_eV": {"r²SCAN": 4.16, "r²SCAN+rVV10": 4.14, "PBEsol": 3.87, "HSE06": 4.16, "DD-PBE0": 4.3}, "methods_spread_percent_of_r²SCAN's": 10, "methods_agree_on_the_cells'_order": true, "rates": {"about": "log₁₀ of the rate a second of such a move, from each method's mean barrier, with an assumed prefactor of 10¹³ a second, no field, and the film and the charge unchanged. An error of 0.2 eV is 1.5 powers of ten at 400 °C.", "100 °C": {"r²SCAN": -43.2, "r²SCAN+rVV10": -42.9, "PBEsol": -39.3, "HSE06": -43.2, "DD-PBE0": -45.1, "r²SCAN's_slowest_and_fastest_cells": [-52.7, -36.0]}, "400 °C": {"r²SCAN": -18.1, "r²SCAN+rVV10": -18.0, "PBEsol": -16.0, "HSE06": -18.1, "DD-PBE0": -19.2, "r²SCAN's_slowest_and_fastest_cells": [-23.4, -14.1]}}, "by_cell": {"cell 1": {"search": "8 paths that a learned potential proposed, 1447 pulls (491 of them drawing together atoms of the film that had lost a bond) and 19 bands met 806 sites and 111 converged saddles, in 77,983 force calls, of which the last 14,703 gained little or nothing. It had gone on from a lower site that was found after it first ended.", "barrier_eV": {"r²SCAN": 3.63, "r²SCAN+rVV10": 3.63, "PBEsol": 3.29, "HSE06": 3.59, "DD-PBE0": 3.7}, "r²SCAN": {"lowest_site": {"film's_bonds_changed": {"broken": {"Si–O": 5, "O–H": 2}, "made": {"Si–O": 4, "Si–H": 1, "O–H": 1}}, "neighbours_Å": "O 2.08, O 2.11, O 2.34, O 2.46, O 2.55, O 2.63", "guest's_Bader_charge_e": 2.3, "cell's_moment_μB": 0, "film's_strain_energy_eV": 8.17, "atoms_within_3.6_Å_of_the_guest_xyz": "O 1.82 0.43 0.92; O -1.31 -1.65 -0.16; O -0.50 0.62 -2.21; O -1.82 1.39 0.92; O 1.48 -0.85 -1.90; O 0.76 -2.29 1.05; O 1.12 2.79 0.32; Si -0.77 -2.87 0.71; H -1.76 1.80 1.80; Si 2.45 1.87 0.63; Si 0.81 0.06 -3.08; O -2.82 1.43 -1.44; Si -2.09 0.73 -2.68"}, "highest_top": {"distance_from_the_lowest_site_Å": 4.6, "film's_bonds_changed_since_then": {"broken": {"Si–O": 1}, "made": {"Si–O": 1}}, "neighbours_Å": "O 2.04, O 2.33, O 2.38, O 2.41, O 2.43, O 2.49, O 2.64", "guest's_Bader_charge_e": 2.27, "cell's_moment_μB": 0, "lowest_empty_level": {"over_the_film's_valence_edge_eV": 4.96, "share_on_the_guest": 0.61}, "film's_strain_energy_eV": 9.98, "atoms_within_3.6_Å_of_the_guest_xyz": "O -0.60 1.79 -0.78; O -0.08 -0.03 -2.33; O -0.40 1.06 2.09; O 1.54 1.73 0.66; O -1.17 -1.21 1.76; O 1.51 -1.57 -1.21; O 1.07 -2.12 1.15; Si -0.61 1.57 -2.35; Si 0.49 2.40 1.75; Si 0.64 -1.45 -2.61; Si -1.60 0.09 2.69; Si -0.23 -2.53 2.04; Si 1.85 -2.80 -0.14; O -3.48 0.41 -0.37; O -0.55 -2.52 -2.49"}, "hops": [{"top_eV": 1.21, "neighbours_at_the_top_Å": "O 2.01, O 2.29, O 2.29, O 2.53, O 2.58, O 2.85", "next_site_eV": 0.5, "neighbours_there_Å": "O 2.05, O 2.08, O 2.42, O 2.50, O 2.62, O 2.64", "guest_moves_Å": 0.4, "film's_largest_move_Å": 2.1, "lesser_sites_passed": 3}, {"top_eV": 2.9, "top_is": "the highest point of a pull or a band, as no saddle converged", "neighbours_at_the_top_Å": "O 2.09, O 2.11, O 2.34, O 2.42, O 2.45, O 2.48", "next_site_eV": 2.06, "neighbours_there_Å": "O 2.06, O 2.15, O 2.37, O 2.43, O 2.46, O 2.76, O 2.89, O 3.16", "guest_moves_Å": 4.0, "film's_largest_move_Å": 1.9}, {"top_eV": 3.63, "neighbours_at_the_top_Å": "O 2.04, O 2.33, O 2.38, O 2.41, O 2.43, O 2.49, O 2.64", "next_site_eV": 2.34, "neighbours_there_Å": "O 2.05, O 2.15, O 2.33, O 2.48, O 2.49, O 2.89, O 3.08", "guest_moves_Å": 3.8, "film's_largest_move_Å": 2.3, "lesser_sites_passed": 4}, {"top_eV": 3.11, "neighbours_at_the_top_Å": "O 2.17, O 2.20, O 2.24, O 2.43, O 2.58, O 2.58, O 3.09", "next_site_eV": 2.01, "neighbours_there_Å": "O 2.10, O 2.21, O 2.32, O 2.38, O 2.47, O 2.60", "guest_moves_Å": 3.3, "film's_largest_move_Å": 2.0, "lesser_sites_passed": 1}, {"top_eV": 2.4, "neighbours_at_the_top_Å": "O 2.06, O 2.16, O 2.34, O 2.42", "next_site_eV": 1.7, "neighbours_there_Å": "O 2.05, O 2.07, O 2.40, O 2.54, O 2.55, O 2.86", "guest_moves_Å": 1.7, "film's_largest_move_Å": 2.2, "lesser_sites_passed": 2}, {"top_eV": 2.49, "neighbours_at_the_top_Å": "O 2.06, H 2.25, O 2.27, O 2.31, O 2.60, O 2.61, O 2.84, O 3.00", "next_site_eV": 1.76, "neighbours_there_Å": "O 2.07, O 2.12, O 2.52, O 2.65, O 2.85, O 2.95, O 3.04", "guest_moves_Å": 1.1, "film's_largest_move_Å": 3.1}], "film's_bonds_changed_at_the_end": {"broken": {"Si–O": 2, "O–H": 2}, "made": {"Si–O": 2, "O–H": 2}}, "lasting_change_in_the_film_eV": 0.85}}, "cell 2": {"search": "6 paths that a learned potential proposed, 250 pulls (80 of them drawing together atoms of the film that had lost a bond) and 2 bands met 213 sites and 35 converged saddles, in 14,831 force calls, of which the last 7,568 gained little or nothing.", "barrier_eV": {"r²SCAN": 4.86, "r²SCAN+rVV10": 4.81, "PBEsol": 4.55, "HSE06": 4.94, "DD-PBE0": 5.11}, "r²SCAN": {"lowest_site": {"film's_bonds_changed": {"broken": {"Si–O": 1, "O–H": 3}, "made": {"Si–O": 1, "O–H": 1, "H–H": 1}}, "neighbours_Å": "O 2.03, O 2.07, O 2.39, H 2.48, O 2.64, O 2.76", "guest's_Bader_charge_e": 2.27, "cell's_moment_μB": 0, "highest_filled_level": {"over_the_film's_valence_edge_eV": -0.65, "share_on_the_guest": 0.01}, "lowest_empty_level": {"over_the_film's_valence_edge_eV": 5.41, "share_on_the_guest": 0.52}, "film's_strain_energy_eV": 7.24, "atoms_within_3.6_Å_of_the_guest_xyz": "O -1.68 -0.76 -0.85; O 1.25 -0.05 -1.64; O 0.56 -2.19 0.78; H 0.58 2.01 1.34; H 1.28 1.75 1.28; O -1.38 2.17 -0.60; O 0.03 -0.59 2.69; Si -1.99 -0.59 -2.41; Si 0.25 -2.22 2.41; O -1.36 0.85 -2.88; Si -1.17 2.31 -2.25; Si 1.06 -3.38 -0.33; O 0.06 -3.23 -1.55"}, "highest_top": {"distance_from_the_lowest_site_Å": 8.0, "film's_bonds_changed_since_then": {"broken": {"Si–O": 2, "O–H": 1}, "made": {"Si–O": 2, "O–H": 1}}, "neighbours_Å": "O 1.98, O 2.40, O 2.48, O 2.51, O 2.51, O 2.52", "guest's_Bader_charge_e": 2.31, "cell's_moment_μB": 0, "lowest_empty_level": {"over_the_film's_valence_edge_eV": 4.9, "share_on_the_guest": 0.55}, "film's_strain_energy_eV": 11.22, "atoms_within_3.6_Å_of_the_guest_xyz": "O -0.19 -1.16 1.59; O 2.01 1.07 0.75; O -0.91 1.26 -1.93; O 1.55 1.13 -1.62; O 0.91 -1.62 -1.69; O -2.43 0.64 0.01; H 0.71 -2.51 -1.33; Si -2.21 1.85 -1.08; Si 0.46 2.04 -2.49; Si 2.84 1.48 -0.63; Si 0.86 -1.58 2.75; O -0.63 1.24 3.07; O 2.02 -0.45 2.90; O -1.68 3.15 -0.32; Si 2.52 0.96 2.36"}, "hops": [{"top_eV": 2.19, "top_is": "the highest point of a pull or a band, as no saddle converged", "neighbours_at_the_top_Å": "O 1.99, H 2.35, O 2.44, O 2.46, O 2.52, O 2.72", "next_site_eV": 0.13, "neighbours_there_Å": "O 2.04, O 2.05, O 2.43, O 2.44, H 2.48, O 2.84", "guest_moves_Å": 0.3, "film's_largest_move_Å": 1.3, "lesser_sites_passed": 2}, {"top_eV": 4.83, "top_is": "the highest point of a pull or a band, as no saddle converged", "neighbours_at_the_top_Å": "O 2.13, O 2.17, O 2.23, O 2.25, O 2.30, H 2.55", "next_site_eV": 0.25, "neighbours_there_Å": "O 2.03, O 2.07, H 2.45, O 2.49, O 2.50, O 2.84", "guest_moves_Å": 0.4, "film's_largest_move_Å": 2.0}, {"top_eV": 4.01, "top_is": "the highest point of a pull or a band, as no saddle converged", "neighbours_at_the_top_Å": "O 1.97, O 2.33, O 2.37, H 2.38, O 2.47", "next_site_eV": 0.81, "neighbours_there_Å": "O 2.06, O 2.10, O 2.38, O 2.39, O 2.42, O 2.88", "guest_moves_Å": 3.6, "film's_largest_move_Å": 3.2}, {"top_eV": 4.23, "neighbours_at_the_top_Å": "O 2.00, O 2.27, O 2.46, O 2.48, O 2.54, O 2.75, O 2.98", "next_site_eV": 2.0, "neighbours_there_Å": "O 2.02, O 2.06, O 2.42, O 2.51, O 2.61, O 2.61", "guest_moves_Å": 6.9, "film's_largest_move_Å": 3.2, "lesser_sites_passed": 7}, {"top_eV": 4.86, "neighbours_at_the_top_Å": "O 1.98, O 2.40, O 2.48, O 2.51, O 2.51, O 2.52", "next_site_eV": 3.54, "neighbours_there_Å": "O 2.01, O 2.29, O 2.47, O 2.48, O 2.54, O 2.63, O 2.75", "guest_moves_Å": 4.5, "film's_largest_move_Å": 3.2, "lesser_sites_passed": 4}, {"top_eV": 4.67, "neighbours_at_the_top_Å": "O 2.05, O 2.26, O 2.47, O 2.48, O 2.58, O 2.63, O 2.74", "next_site_eV": 3.4, "neighbours_there_Å": "O 2.08, O 2.25, O 2.28, O 2.48, O 2.49, O 2.57, O 2.83", "guest_moves_Å": 0.4, "film's_largest_move_Å": 2.8, "lesser_sites_passed": 1}], "film's_bonds_changed_at_the_end": {"broken": {"Si–O": 2, "O–H": 1, "H–H": 1}, "made": {"Si–O": 2, "Si–H": 1, "O–H": 2}}, "lasting_change_in_the_film_eV": -4.62}}, "cell 3": {"search": "6 paths that a learned potential proposed, 331 pulls (120 of them drawing together atoms of the film that had lost a bond) and 8 bands met 238 sites and 38 converged saddles, in 19,572 force calls, of which the last 7,820 gained little or nothing.", "barrier_eV": {"r²SCAN": 4.0, "r²SCAN+rVV10": 3.97, "PBEsol": 3.78, "HSE06": 3.95, "DD-PBE0": 4.09}, "r²SCAN": {"lowest_site": {"film's_bonds_changed": {"broken": {"Si–O": 1, "O–H": 2}, "made": {"Si–O": 1, "H–H": 1}}, "neighbours_Å": "O 2.03, O 2.03, O 2.45, H 2.48, O 2.48", "guest's_Bader_charge_e": 2.28, "cell's_moment_μB": 0, "highest_filled_level": {"over_the_film's_valence_edge_eV": -0.56, "share_on_the_guest": 0.01}, "film's_strain_energy_eV": 7.36, "atoms_within_3.6_Å_of_the_guest_xyz": "O 0.71 -1.90 0.01; O 1.33 0.48 -1.46; O 1.50 0.29 1.92; H -1.25 -0.39 -2.10; O -0.65 2.37 0.34; H -1.41 -1.08 -1.85; H 1.41 1.03 2.53; O -2.22 -2.29 0.64; Si 2.22 -2.40 -0.09; Si -1.70 2.64 -0.96; O -1.05 2.09 -2.32; O -1.75 -0.68 2.73; O -2.89 1.57 -0.66; Si 2.05 0.64 -2.89"}, "highest_top": {"distance_from_the_lowest_site_Å": 5.3, "film's_bonds_changed_since_then": {"broken": {"H–H": 1}, "made": {"O–H": 1}}, "neighbours_Å": "H 1.89, O 2.29, O 2.33, O 2.39, O 2.66", "guest's_Bader_charge_e": 2.18, "cell's_moment_μB": 0, "lowest_empty_level": {"over_the_film's_valence_edge_eV": 4.22, "share_on_the_guest": 0.69}, "film's_strain_energy_eV": 7.55, "atoms_within_3.6_Å_of_the_guest_xyz": "H -1.65 -0.18 0.90; O 1.63 -0.03 1.60; O 0.08 1.93 1.31; O -0.82 -0.31 -2.22; O 0.46 -2.20 1.42; Si 1.16 1.35 2.54; Si 1.83 -1.60 2.13; Si -2.17 0.62 -2.67; O -2.08 2.82 0.19; O 0.13 -2.72 -2.25; O -1.75 2.11 -2.30; Si -1.21 3.01 1.53"}, "hops": [{"top_eV": 1.85, "top_is": "the highest point of a pull or a band, as no saddle converged", "neighbours_at_the_top_Å": "O 2.10, O 2.32, O 2.49, O 2.58, O 2.72, O 2.87, O 3.01", "next_site_eV": 0.3, "neighbours_there_Å": "O 2.08, O 2.12, O 2.32, H 2.46, O 2.57, O 2.67", "guest_moves_Å": 1.8, "film's_largest_move_Å": 3.7}, {"top_eV": 2.38, "neighbours_at_the_top_Å": "H 1.98, O 2.14, O 2.29, H 2.32, O 2.39, O 2.52, O 2.65, O 2.94", "next_site_eV": 0.5, "neighbours_there_Å": "O 2.04, O 2.05, O 2.40, H 2.44, O 2.54, O 2.63", "guest_moves_Å": 1.8, "film's_largest_move_Å": 5.1, "lesser_sites_passed": 4}, {"top_eV": 4.0, "top_is": "the highest point of a pull or a band, as no saddle converged", "neighbours_at_the_top_Å": "H 1.89, O 2.29, O 2.33, O 2.39, O 2.66", "next_site_eV": 3.22, "neighbours_there_Å": "H 1.92, O 2.36, O 2.39, O 2.40, O 2.54, O 2.60, O 2.62", "guest_moves_Å": 6.4, "film's_largest_move_Å": 5.4, "lesser_sites_passed": 3}, {"top_eV": 3.87, "top_is": "the highest point of a pull or a band, as no saddle converged", "neighbours_at_the_top_Å": "H 1.90, O 2.26, O 2.33, O 2.45, O 2.56, O 2.79, O 3.15", "next_site_eV": 2.27, "neighbours_there_Å": "H 2.05, O 2.07, O 2.29, O 2.37, O 2.44, O 2.48, O 2.75", "guest_moves_Å": 2.4, "film's_largest_move_Å": 3.7, "lesser_sites_passed": 1}, {"top_eV": 3.8, "top_is": "the highest point of a pull or a band, as no saddle converged", "neighbours_at_the_top_Å": "O 1.94, H 2.04, O 2.25, O 2.33, O 2.35, O 2.38", "next_site_eV": 2.13, "neighbours_there_Å": "O 2.04, H 2.05, O 2.28, O 2.37, O 2.44, O 2.48, O 2.80", "guest_moves_Å": 0.1, "film's_largest_move_Å": 1.5}, {"top_eV": 3.6, "top_is": "the highest point of a pull or a band, as no saddle converged", "neighbours_at_the_top_Å": "H 1.96, O 2.13, O 2.47, O 2.53, O 2.62, O 2.67, O 2.72, O 2.76, O 2.88", "next_site_eV": 2.02, "neighbours_there_Å": "H 2.05, O 2.10, O 2.34, O 2.40, O 2.59, O 2.61, O 2.66, O 2.87, O 2.89", "guest_moves_Å": 3.2, "film's_largest_move_Å": 4.7}], "film's_bonds_changed_at_the_end": {"broken": {"O–H": 1, "H–H": 1}, "made": {"Si–H": 1, "O–H": 2}}, "lasting_change_in_the_film_eV": -4.66}}}, "doubts": ["Some of these results are doubtful; see the notes after them."], "notes_on_the_results": {"doubts": ["In cell 1 the guest leaves the film damaged, so a lower way probably exists, which may be a collective one.", "The highest top in cell 3 is the highest point of a pull or a band, as no saddle converged, so it's rough.", "In cell 3 the guest leaves the film damaged, so a lower way probably exists, which may be a collective one."]}, "run_times": ["further relaxations at one charge, in r²SCAN at the searches' cutoff, in our DFT code, 3 runs (118 atoms): 1,473 to 1,602 s each on 8 vCPUs (AMD EPYC).", "a stretch of the search for hops, in r²SCAN at the searches' cutoff, in our DFT code, 12 runs (118 atoms): 1,720 to 8,226 s each on 16 vCPUs (AMD EPYC, AMD EPYC 9755, Intel Xeon, Intel Xeon 6975P-C, Intel Xeon Platinum 8488C).", "searches for saddles and their ends with a learned potential, and not DFT, 8 runs (118 atoms): 605 to 1,201 s each on one shared H100.", "saddles from proposed paths, in r²SCAN at the searches' cutoff, in our DFT code, 3 runs (118 atoms): 7,664 to 15,133 s each on 8 vCPUs (Intel Xeon).", "a stretch of the search for hops, in r²SCAN at the searches' cutoff, in our DFT code, 5 runs (118 atoms): 199 to 3,118 s each on one H100.", "relaxations of the film with the guest taken out, in r²SCAN at the searches' cutoff, in our DFT code, 4 runs (117 atoms): 437 to 754 s each on 4 vCPUs (AMD EPYC 9755).", "single points in r²SCAN, with the search for lower states, in our DFT code, 13 runs (117 to 118 atoms): 128 to 1,507 s each on 8 vCPUs (AMD EPYC 9755, Intel Xeon 6975P-C).", "single points in r²SCAN, then r²SCAN+rVV10, then PBEsol, with the search for lower states, in our DFT code, 8 runs (118 atoms): 156 to 303 s each on 8 vCPUs (AMD EPYC 9755).", "single points in HSE06, then DD-PBE0, with the search for lower states, in our DFT code, 8 runs (118 atoms): 27 to 32 s each on one H100."]}